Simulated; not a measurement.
{"formula": "CdZnSe2", "space_group": "I-42d", "property": "point defect", "of": {"defect": "In on Cd's site"}, "method": {"name": "r²SCAN+rVV10 supercell at one k-point, searched from several starting structures in PBEsol, corrected for its size, and set against HSE06's band edges", "program": "VASP 6.6.1, with our DFT code for the band edges and the permittivity, and pydefect 0.10.1 for the correction", "known_error": "Twenty donors' levels were 0.15 eV from measured ones on average, but the seven deeper than 0.1 eV were 0.4 off and the worst 1.4; formation energies were 0.5 eV off for Schottky and Frenkel pairs, nearly all in halides, and a like calculation of neutral oxygen vacancies was 0.8 eV off."}, "notes": ["Charges from +1 to −1 were calculated, in a supercell of 48 atoms whose images lie 11.0 Å apart. There, at one mean-value k-point, away from Γ, VASP relaxed eleven defect structures with PBEsol, and then, with r²SCAN+rVV10, the best at each charge that the defect held. A relaxation stops, often at its first step in the second functional, once it is predicted to gain under 4 meV more in the first or 8 meV in the second, and that gain is counted. One that runs out of steps may have up to 50 meV left. The size correction (after Kumagai and Oba) uses a static permittivity of 9.7.", "Only the nearest neighbours are listed, so longer bonds may be left out.", "The remaining notes are on the crystal's structure and ground state.", "The gap in r²SCAN+rVV10 is typically 20 to 30% too narrow, by our tests."], "caution": "Some of these results are doubtful; see the notes after them.", "values": {"host_band_gap_eV": 1.9, "stable_charges": [1, 0], "transition_levels": [{"charges": "+1/0", "above_valence_band_eV": 1.88, "below_conduction_band_eV": 0.02, "kind": "shallow donor"}], "formation_energy_with_fermi_level_at_valence_band_top_eV": {"+1": -1.16, "0": 0.72}, "formation_energy_with_fermi_level_in_mid_gap_eV": -0.21, "growth_for_these_energies": {"favours_the_defect": "most", "chemical_potentials_from_elements_at_0_K_eV": {"In": 0.0, "Cd": -0.14}, "in_equilibrium_with": ["solid CdSe from the Materials Project", "solid InSe from the Materials Project"]}}, "structure": {"cell": {"a": 5.895, "c": 11.604}, "sites": [["Cd", "4a", 0, 0, 0], ["Zn", "4b", 0, 0, 0.5], ["Se", "8d", 0.278, 0.25, 0.125]], "relaxed_in": "r²SCAN+rVV10", "starting_structure": "a calculated one from the Alexandria database"}, "ground_state": {"method": "r²SCAN+rVV10", "program": "our DFT code", "energy_above_hull_meV_per_atom": 4, "magnetic_order": "none"}, "notes_on_the_results": {"notes": ["Aligned by the mean electrostatic potential, HSE06's valence-band top lies 0.30 eV below r²SCAN+rVV10's, and its conduction-band bottom 0.25 eV above r²SCAN+rVV10's, whose gap is 1.35 eV with the supercell's settings. Unless it is said below, a deep level stays put while those edges move, so its depth changes by that edge's shift.", "The level (+1/0) is shallow: no deeper state of its electron was found by a search that began in PBEsol, and a hydrogen-like model with a calculated band mass of 0.12 free-electron masses binds it by roughly 0.018 eV.", "At a charge of +1, it has 4 Se at 2.59 Å, where Cd had 4 Se at 2.64 Å.", "These energies put the crystal 4 meV per atom above its competing phases of other formulas, which is within the functional's error, so it is taken as level with them, which narrows the chemical potentials' range or fixes them.", "With the Fermi level at the valence-band top, the formation energy is 3.58 eV at a charge of −1. By these runs that charge is never stable, and in a larger cell the defect may not keep it.", "With the Fermi level less than 1.16 eV above the valence-band top its energy is below zero, so it would form until it had pushed the Fermi level back."]}, "run_times": {"this_property": ["Our DFT code, r²SCAN single point, 2 runs (8 atoms): 6 s (75 k-points) and 8 s (200 k-points) on 4 vCPUs (AMD EPYC).", "Our DFT code, r²SCAN single point with band energies, 3 runs (8 atoms): from 6 s (75 k-points, bands at 3 k-points) to 10 s (5×5×5 k-mesh, bands at 4 k-points) on 4 vCPUs (AMD EPYC), summing to 26 s.", "Our DFT code, HSE06 single point (8 atoms, 75 k-points): 26 s on 16 vCPUs (AMD EPYC).", "Our DFT code, r²SCAN DFPT Γ-point phonons, permittivity and Born charges with their ground state (8 atoms, 147 k-points, further k-points of its own for the field's response): 54 s on 16 vCPUs (AMD EPYC).", "pydefect, finite-size charge corrections, 16 runs: 2 to 3 s each on 4 vCPUs (AMD EPYC), summing to 34 s.", "Its runs, timed or not, include those on the perfect crystal, and any on an element, but not those behind its hull of competing phases."]}}